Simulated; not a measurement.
{"formula": "FeAs4", "space_group": "C2/m", "property": "electronic permittivity and Born charges", "method": {"name": "HSE06 perturbation theory, with the ions held, on the structure from r²SCAN", "program": "dft", "known_error": "In our tests of HSE06 on 19 crystals without moments, the electronic permittivity was typically 2% from the measured one, and at worst 35% too low."}, "notes": ["The indices and the reflectance, at normal incidence, hold well below the gap and above the vibrations, and the polarisability is by Clausius and Mossotti's relation. A single permittivity is a mean over directions, and the single index and the reflectance follow from the mean electronic permittivity. The principal indices are listed lowest first, and the birefringence is their spread.", "Tensors have x along a and y in the plane of a and b, and a Born tensor is that of the atom at its site's listed position, with a row for each direction of the field. An element's sites are numbered in the structure's order.", "The structure's stability wasn't tested in HSE06.", "The remaining notes are on the crystal's structure and ground state.", "r²SCAN puts the magnetic metals Cr, Fe and Co too low in energy beside many of their compounds, so one that has been made can seem unstable, most of all where that element is among its competing phases."], "caution": "Some of these results are doubtful; see the notes after them.", "values": {"electronic_permittivity": 16.2, "refractive_index": 4.02, "principal_refractive_indices": [3.953, 4.034, 4.08], "birefringence": 0.128, "reflectance_below_the_gap": 0.362, "electronic_polarisability_Å3_per_formula_unit": 18.0, "electronic_permittivity_tensor": [[16.4, 0, -0.5], [0, 16.3, 0], [-0.5, 0, 15.9]], "born_charges_e": [{"site": "Fe", "mean": -4.1, "tensor": [[-4.25, 0, 0.07], [0, -2.62, 0], [0.01, 0, -5.43]]}, {"site": "As1", "mean": 0.99, "tensor": [[0.72, 0, -0.16], [0, 0.91, 0], [0.35, 0, 1.36]]}, {"site": "As2", "mean": 1.06, "tensor": [[1.41, 0, 0.13], [0, 0.41, 0], [-0.36, 0, 1.36]]}]}, "structure": {"cell": {"a": 10.292, "b": 3.753, "c": 4.955, "beta": 108.92}, "sites": [["Fe", "2a", 0, 0, 0], ["As", "4i", 0.2209, 0, 0.323], ["As", "4i", 0.4419, 0, 0.2364]], "relaxed_in": "r²SCAN", "starting_structure": "a calculated one, made by putting other elements into a structure from the Materials Project or the Crystallography Open Database and relaxing it with the learned potential PET-OMat"}, "ground_state": {"method": "r²SCAN", "program": "dft", "energy_above_hull_meV_per_atom": 12, "magnetic_order": "none"}, "notes_on_the_results": {"notes": ["Those differ slightly, which adds to the error of any difference between the runs, and can by itself fail a check.", "The field's first k-mesh was too coarse, so HSE06's response is from a finer one.", "Where the gap without exact exchange is narrow or closed, as it is here, HSE06's electronic permittivity can be far off.", "The remaining notes are on the crystal's structure and ground state.", "In r²SCAN, a gap as narrow as this crystal's is often half the real one, or less."]}, "run_times": {"this_property": ["HSE06 single point (5 atoms, 100 k-points): 12 s on 16 vCPUs (AMD EPYC).", "HSE06 DFPT permittivity and Born charges with their ground state (5 atoms, 100 k-points): 8.8 min on 16 vCPUs (AMD EPYC).", "HSE06 DFPT permittivity and Born charges with their ground state (5 atoms, 384 k-points, further k-points of its own for the field's response): 3.1 min on 32 vCPUs (AMD EPYC).", "Together these used 4.1 vCPU-hours."]}}